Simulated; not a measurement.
{"formula": "CeCr2Al20", "space_group": "Fd-3m", "property": "electric field gradients and quadrupole couplings", "method": {"name": "r²SCAN", "program": "dft", "known_error": "In our tests on 74 crystals, none a known magnet or with a U, 83 quadrupole couplings lay typically 10% from the measured ones, but small ones can be far off, and in four salts with nearly degenerate d orbitals Fe's Mössbauer splittings were mostly 1.6 to 3 times too large."}, "notes": ["The gradients are for atoms at rest. Vzz is the tensor's principal value of largest size. A coupling is the size of eQVzz/h, for the isotope's tabulated quadrupole moment Q (Stone, IAEA, INDC(NDS)-0833, 2021). A site's number counts its element's sites in the structure's order.", "Spin–orbit coupling is left out, which can move the gradients at and beside Ce. In our tests it moved some heavy elements' by next to nothing, and Bi's in Bi₂Se₃ by over half.", "The gradients are those of the magnetic state, whose order, uneven filling of the orbitals or slight distortion can give a site a gradient or an asymmetry that the structure's symmetry forbids. Where it makes a site's atoms differ, the largest is given. An NQR line leaves out the hyperfine field of that order, which would split it.", "The remaining notes are on the crystal's structure and ground state.", "r²SCAN leaves the 4f electron of trivalent Ce at the Fermi level, which can make an insulator a metal. A partly filled 4f shell has several states in r²SCAN, and a calculation can end in one that is up to 0.1 eV per atom above the lowest.", "r²SCAN can give a metal moments that are too large, or that the real one lacks, and can choose the wrong order."], "caution": "Some of these results are doubtful; see the notes after them.", "structure": {"origin_choice": 2, "cell": {"a": 14.375}, "sites": [["Ce", "8a", 0.125, 0.125, 0.125], ["Cr", "16d", 0.5, 0.5, 0.5], ["Al", "16c", 0, 0, 0], ["Al", "48f", 0.4894, 0.125, 0.125], ["Al", "96g", 0.0584, 0.0584, 0.3263]], "relaxed_in": "r²SCAN", "starting_structure": "a measured one from the Crystallography Open Database"}, "values": {"sites": {"Ce": {"Vzz_1e21_V_per_m2": 0.0}, "Cr": {"Vzz_1e21_V_per_m2": -1.95, "asymmetry": 0.0, "isotope": "53Cr", "quadrupole_coupling_size_MHz": 7.08, "highest_NQR_line_MHz": 3.54}, "Al1": {"Vzz_1e21_V_per_m2": -1.68, "asymmetry": 0.0, "Vzz_axis": "along ⟨111⟩ (towards a neighbouring Ce)", "isotope": "27Al", "quadrupole_coupling_size_MHz": 5.97, "highest_NQR_line_MHz": 1.79}, "Al2": {"Vzz_1e21_V_per_m2": -2.91, "asymmetry": 0.17, "Vzz_axis": "along ⟨110⟩ (towards a neighbouring Cr)", "isotope": "27Al", "quadrupole_coupling_size_MHz": 10.3, "highest_NQR_line_MHz": 3.07}, "Al3": {"Vzz_1e21_V_per_m2": 1.39, "asymmetry": 0.59, "Vzz_axis": "along ⟨110⟩", "isotope": "27Al", "quadrupole_coupling_size_MHz": 4.92, "highest_NQR_line_MHz": 1.39}}}, "ground_state": {"method": "r²SCAN", "program": "dft", "energy_above_hull_meV_per_atom": 0, "magnetic_order": "ferromagnetic"}, "notes_on_the_results": {"notes": ["At Al1, a coarser mesh of k-points changes the gradient by 6%.", "By Löwdin's projections, Al1's p orbital along the axis of Vzz holds 0.66 electrons, and the two across it 0.59 each on average; Al2's p orbital along the axis of Vzz holds 0.81 electrons, and the two across it 0.68 each on average; Al3's p orbital along the axis of Vzz holds 0.67 electrons, and the two across it 0.72 each on average. These counts move charge from anions to cations, so they compare only between sites with like neighbours, and to about 0.03 electron. In our tests an imbalance of under 0.2 electron followed the gradient poorly.", "At Cr, a coarser mesh of k-points may change the gradient by up to a quarter, or by 0.04 × 10²¹ V/m² where it is small."]}, "run_times": {"this_property": ["r²SCAN single point with electric field gradients, 2 runs (46 atoms, spin-polarised): 55 s (4×4×4 k-mesh) and 59 s (5×5×5 k-mesh) on 16 vCPUs (AMD EPYC).", "r²SCAN single point (46 atoms, 5×5×5 k-mesh, spin-polarised): 48 s on 16 vCPUs (AMD EPYC).", "Together these used 43 vCPU-minutes."]}}